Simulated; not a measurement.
{"formula": "FeRh6Ir", "space_group": "Fm-3m", "property": "optical response and colour of a metal", "method": {"name": "r²SCAN", "program": "dft", "known_error": "In our tests on 21 metals, its reflectance near 633 nm missed the measured one by 4 percentage points in the median, but by 19 to 28 in copper, TiN and AuAl₂, and in an earlier test by 38 in VN."}, "notes": ["The spectrum is that of independent particles, without local fields or spin–orbit coupling. The free electrons' damping isn't calculated, but taken as 0.1 eV. The transitions between bands are smeared by 0.1 eV, and their lifetimes, which would smooth peaks and dips, are left out.", "A reflectance is a flat surface's at normal incidence, and the colour is that of its mirror reflection in daylight. They and ε are means over polarisations. The film is free-standing and has that mean ε, and the sunlight is AM1.5G. The sphere is far smaller than the wavelength, and a value for a range is a mean over photon energy.", "These are the figures of the magnetic order that is given, and can change much with that order. The plasma energy and colour can be far off if the moments are false. Its magnetic order, with its orbitals, has less symmetry than the structure, and so adds to any difference between polarisations. Domains, or warmth, would average that part out.", "The lowest plasmon is taken as the first energy at which ε₁ rises through zero with an ε₂ under 2, or under 5 if that zero is sharp. The strongest peak of energy loss can lie far higher. Over 8 eV ε₁ often grazes zero, so the plasmon can be many eV wide, and another zero could have counted. Its energy hasn't been tested against measurement.", "The remaining notes are on the crystal's structure and ground state.", "r²SCAN can give a metal moments that are too large, or that the real one lacks, and can choose the wrong order."], "caution": "The crystal's structure or ground state is in some doubt; see the notes after the results.", "structure": {"cell": {"a": 7.59}, "sites": [["Fe", "4a", 0, 0, 0], ["Rh", "24d", 0, 0.25, 0.25], ["Ir", "4b", 0.5, 0.5, 0.5]], "relaxed_in": "r²SCAN", "starting_structure": "a guess, made by putting other elements into another crystal's structure, and relaxing or resizing it with learned potentials"}, "values": {"unscreened_plasma_energy_of_free_electrons_eV": 6.46, "least_unscreened_plasma_energy_over_polarisations_eV": 6.14, "lowest_plasmon_eV": 8.94, "interband_onset_eV": null, "reflectance_percent": {"450 nm": 78, "550 nm": 79, "633 nm": 80, "650 nm": 80}, "permittivity_at_633_nm": {"ε1": -33, "ε2": 35}, "interband_ε2": {"0.5 eV": 169, "0.75 eV": 94, "1 eV": 81, "1.25 eV": 66, "1.5 eV": 50, "2 eV": 33, "3 eV": 14, "5 eV": 4.5}, "plasmonic_quality_−ε1/ε2_at_633_nm": 0.94, "colour_CIELAB": {"L*": 91, "a*": 0, "b*": 1, "C*": 1}, "sunlight_absorbed_by_an_opaque_piece_percent": 19, "daylight_through_a_10_nm_film_percent": 10, "absorption_of_a_small_sphere_in_water_um2_per_um3": {"400 to 700 nm": 7.2, "700 to 1350 nm": 1.7}, "mean_interband_ε2_from_800_to_2500_nm": 85}, "ground_state": {"method": "r²SCAN", "program": "dft", "energy_above_hull_meV_per_atom": 0, "magnetic_order": "antiferromagnetic"}, "notes_on_the_results": {"notes": ["The free electrons' plasma energy is 6.46 eV (6.6 along b, 6.6 along a and 6.1 along c). With the transitions between bands, the lowest plasmon lies at 8.94 eV, where the mean ε₁ rises through zero and ε₂, with the free electrons' part, is 1.7.", "The mean ε₂ of the transitions between bands is already over 1 at 0.3 eV, the lowest energy that is looked at, so no onset is given. A clear window, in which it stays under 1 just above the plasmon, is looked for only where the plasmon lies under 5 eV.", "The absorption of a small sphere of it in water has no strong, clear peak between 0.5 and 5 eV, but rises to 88 μm² per μm³ by 5 eV. The sphere's plasmon needs ε₁ near −3.5 and a small ε₂.", "The remaining notes are on the crystal's structure and ground state.", "In its magnetic order, a distortion strains the crystal by up to 0.2%, which is averaged out in the structure that is given."]}, "run_times": {"this_property": ["r²SCAN single point with independent-particle optics (16 atoms, 392 k-points, 196-point k-mesh for the optics, 289 bands, k·p interpolation between the k-points, spin-polarised): 2.4 min on 16 vCPUs (AMD EPYC)."]}}